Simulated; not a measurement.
{"formula": "Al2CS", "space_group": "I-42d", "property": "large polarons", "method": {"name": "r²SCAN, by Fröhlich's model and Feynman's solution of it, from the band masses, the Born charges and the vibrations at Γ", "program": "dft", "known_error": "In our tests on six simple semiconductors and halides, the electrons' coupling lay within 20% of the value that follows from measurements in five (listed by Devreese, arXiv:cond-mat/0004497) and was half of it in CuCl (whose measured phonon we took from memory), and holes, edges of d or f bands and compounds of Pb, Bi or Po weren't tested."}, "notes": ["Masses are in electron masses, at the polar phonons' energy from each band edge, and α is the Fröhlich coupling. The model leaves out short-range forces, which can trap a carrier whatever its α.", "The remaining notes are on the crystal's structure and ground state.", "The gap in r²SCAN is typically 20 to 30% too narrow, by our tests."], "values": {"electron_frohlich_coupling": 0.523, "electron_polaron_binding_meV": 39, "electron_polaron_mass_m_e": 0.37, "hole_frohlich_coupling": 0.948, "hole_polaron_binding_meV": 70, "hole_polaron_mass_m_e": 1.1, "mean_longitudinal_polar_phonon_meV": 73}, "structure": {"cell": {"a": 5.015, "c": 9.681}, "sites": [["Al", "8d", 0.1762, 0.25, 0.125], ["C", "4a", 0, 0, 0], ["S", "4b", 0, 0, 0.5]], "relaxed_in": "r²SCAN", "starting_structure": "a calculated one from the Open Quantum Materials Database"}, "ground_state": {"method": "r²SCAN", "program": "dft", "energy_above_hull_meV_per_atom": 0, "magnetic_order": "none"}, "notes_on_the_results": {"notes": ["ε∞ is 6.02 and ε₀ is 9.92, and 1/ε∞ − 1/ε₀, as a mean over directions, is 0.0651. The longitudinal polar modes that screen most lie between 49 and 104 meV.", "Electrons, at Γ: the conductivity mass is 0.34, and α uses ⟨√m⟩² = 0.34. Summed over the polar modes, α is 0.52, and with a mean phonon of 73 meV the length √(ħ/2mω) is 12.4 Å. The polaron is bound by 38.6 meV, and its mass is 0.37.", "Holes, at Γ: the conductivity mass is 0.88, and α uses ⟨√m⟩² = 1.1, over 2 bands. Summed over the polar modes, α is 0.95, and with a mean phonon of 73 meV the length √(ħ/2mω) is 6.9 Å. The polaron is bound by 70.3 meV, and its mass is 1.1. With the band's anisotropy, the coupling adds to the polaron's mass, to first order, as α = 1.41 would in a round band. By direction and band, the masses run from about 0.22 to 16 or more, so one mass stands for them only roughly. The band is no ellipsoid, and by a rough estimate its warping could change the polaron's mass by a tenth to a fifth.", "Each band within 0.12 eV of an edge is calculated out to 0.4 Å⁻¹ from it, and interpolated smoothly between the calculated directions. The conductivity mass is from the carriers' mean squared speed in those bands, by Boltzmann's weights. Their kT is set to two fifths of the phonons' energy, so that a parabolic band's current would be carried at that energy.", "For the coupling and the range of masses, a band is taken as a parabola in each direction, which understates α and the polaron's mass where it flattens further out. Where it doesn't reach the phonons' energy, the parabola is fitted where it comes nearest to that, and is rough. In the coupling, a split-off band counts by its Boltzmann factor at 300 K, or is left out if it's over 0.04 eV away and flat in some direction. A polaron's mass is the conductivity mass times the factor that Feynman's whole solution gives for the ellipsoid that best fits its band."]}, "run_times": {"this_property": ["r²SCAN DFPT Γ-point phonons, permittivity and Born charges with their ground state (8 atoms, 128 k-points, 128-point k-mesh for the field's response in a reduced basis): 1.7 min on 16 vCPUs (Intel Xeon).", "r²SCAN single point with band energies, 2 runs (8 atoms, 75 k-points): 8 s (bands at 49 k-points) and 20 s (bands at 169 k-points) on 4 vCPUs.", "Together these used 29 vCPU-minutes."]}}